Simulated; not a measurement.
{"formula": "Gd6FeCl10", "space_group": "P-1", "property": "effective masses", "method": {"name": "r²SCAN+rVV10 without spin–orbit coupling or phonons, as the bare bands' conductivity masses, averaged over each edge's carriers at 300 K", "program": "The DFT code and BoltzTraP2 26.3.1"}, "notes": ["A carrier's mass is the harmonic mean over directions.", "The distance to the next band is the least at one k-point, among the states within 0.1 eV of the edge.", "Spin–orbit coupling on its heavy atoms can change the masses markedly.", "The moments are held in their order, which a real crystal may have lost at 300 K. Another order, even of nearly the same energy, can halve or double a heavy mass.", "Values are capped at 50 mₑ. A heavier mass is only rough, and the interpolation's noise can make it far too light.", "The remaining notes are on the crystal's structure and ground state.", "Without a U, the gap in r²SCAN+rVV10 of a compound with moments on an open d shell can be several times too narrow.", "r²SCAN+rVV10 can choose the wrong magnetic order, or give one to a crystal that really has none.", "r²SCAN puts the magnetic metals Cr, Fe and Co too low in energy beside many of their compounds, so this crystal's energy above the hull may be too high."], "caution": "Some of these results are doubtful; see the notes after them.", "structure": {"cell": {"a": 7.101, "b": 8.722, "c": 8.688, "alpha": 110.16, "beta": 97.35, "gamma": 107.43}, "sites": [["Gd", "2i", 0.0206, 0.6939, 0.8977], ["Gd", "2i", 0.1285, 0.0477, 0.7542], ["Gd", "2i", 0.3866, 0.1567, 0.2036], ["Fe", "1a", 0, 0, 0], ["Cl", "2i", 0.0954, 0.3723, 0.8309], ["Cl", "2i", 0.1857, 0.7294, 0.6334], ["Cl", "2i", 0.2598, 0.0812, 0.4622], ["Cl", "2i", 0.3743, 0.4774, 0.287], ["Cl", "2i", 0.4479, 0.8245, 0.0782]], "relaxed_in": "r²SCAN+rVV10", "starting_structure": "a guess, made by putting other elements into another crystal's structure, and relaxing or resizing it with learned potentials"}, "values": {"electron_mass_mₑ": 40, "electron_masses_by_direction_mₑ": {"at 13° from [10−1]": 24, "at 20° from b": 47, "at 3° from [111]": "over 50"}, "electron_density_of_states_mass_mₑ": 12, "effective_density_of_conduction_states_at_300_K_per_cm3": 1e+21, "distance_to_the_next_conduction_band_of_its_spin_eV": 0.0, "hole_mass_mₑ": 28, "hole_masses_by_direction_mₑ": {"at 18° from [1−10]": 13, "at 13° from [110]": "over 50", "at 13° from the normal to the ab plane": "over 50"}, "hole_density_of_states_mass_mₑ": 12, "effective_density_of_valence_states_at_300_K_per_cm3": 1e+21, "distance_to_the_next_valence_band_of_its_spin_eV": 0.77}, "ground_state": {"method": "r²SCAN+rVV10", "program": "dft", "energy_above_hull_meV_per_atom": 3, "magnetic_order": "antiferromagnetic"}, "notes_on_the_results": {"notes": ["Electrons: 23.6 mₑ at 13° from [10−1], 46.7 at 20° from b and 96 at 3° from [111], with a harmonic mean of 40.4. Their density-of-states mass, with all bands and valleys, is 11.8 mₑ. At the edge's own wavevector, the next band of its spin lies 0.03 eV higher. Among the states within 0.1 eV of the edge, that vertical distance falls to zero.", "Holes: 12.9 mₑ at 18° from [1−10], 56 at 13° from [110] and 94 at 13° from the normal to the ab plane, with a harmonic mean of 28.4. Their density-of-states mass, with all bands and valleys, is 11.7 mₑ. At the edge's own wavevector, the next band of its spin lies 0.81 eV lower. Among the states within 0.1 eV of the edge, that vertical distance falls to about 0.77 eV.", "The gap of these bands, 0.50 eV, is well under HSE06's, 0.99, but HSE06 can overstate the gaps of such compounds, so either may be the nearer.", "The real crystal may be a metal, without these band edges.", "The magnetic cell is twice as large as the crystal's primitive cell. That folds the bands, so the next band can be the same one, brought from another wavevector."], "on_the_method": {"known_error": "We have no test on magnets or on bands as narrow as its electrons' and holes', whose masses depend strongly on the functional, and whose real carriers often hop as small polarons."}}, "run_times": {"this_property": ["r²SCAN+rVV10 single point with band energies, 5 runs (34 atoms, 60 k-points, spin-polarised): from 79 s (bands at 1 k-point) to 8.4 min (bands at 320 k-points) on 16 vCPUs (Intel Xeon), summing to 23 min.", "BoltzTraP2, band interpolation and Boltzmann transport (34 atoms, 30 bands, 127 irreducible k-points): 3 s on 4 vCPUs (AMD EPYC).", "Together these used 6.1 vCPU-hours."]}}